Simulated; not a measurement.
{"formula": "Fr2TlLuF6", "space_group": "Fm-3m", "property": "effective masses", "method": {"name": "r²SCAN without spin–orbit coupling or phonons, as the bare bands' conductivity masses, averaged over each edge's carriers at 300 K", "program": "The DFT code and BoltzTraP2 26.3.1", "known_error": "Without spin–orbit coupling, masses in compounds of Tl, Pb, Bi, Po or At can be far off, and in our tests on two lead chalcogenides were about four times the measured ones or more."}, "notes": ["The distance to the next band is the least at one k-point, among the states within 0.1 eV of the edge.", "Spin–orbit coupling on its heavy atoms can change the masses markedly.", "r²SCAN puts lutetium's filled 4f level too high, so it may form the valence top here or mix into it, where a real crystal's doesn't.", "Coordinates of k are in the reciprocal axes of the conventional cell.", "The remaining notes are on the crystal's structure and ground state.", "Nearly all the compounds of Fr from which the hull is built are copies of like elements' compounds, so a missing competing phase is likelier than usual.", "Without spin–orbit coupling, the gap in r²SCAN of a halide of Tl or Pb is typically about 10% too narrow.", "With spin–orbit coupling a gap in r²SCAN is usually too narrow, so it needn't be nearer the real one than the gap without."], "structure": {"cell": {"a": 9.627}, "sites": [["Fr", "8c", 0.25, 0.25, 0.25], ["Tl", "4a", 0, 0, 0], ["Lu", "4b", 0.5, 0.5, 0.5], ["F", "24e", 0.2789, 0, 0]], "relaxed_in": "r²SCAN", "starting_structure": "a guess, made by putting other elements into another crystal's structure, with its cell estimated from like compounds, by learned potentials and a fit to DFT's volumes"}, "values": {"electron_mass_mₑ": 0.77, "electron_density_of_states_mass_mₑ": 2.4, "effective_density_of_conduction_states_at_300_K_per_cm3": 9.4e+19, "conduction_bottom_at": "near k = (0.56, 0, 0)", "distance_to_the_next_conduction_band_eV": 0.67, "hole_mass_mₑ": 1.2, "hole_density_of_states_mass_mₑ": 2.7, "effective_density_of_valence_states_at_300_K_per_cm3": 1.1e+20, "valence_top_at": "L", "distance_to_the_next_valence_band_eV": 0.83}, "ground_state": {"method": "r²SCAN", "program": "dft", "energy_above_hull_meV_per_atom": 0, "magnetic_order": "none"}, "run_times": {"this_property": ["r²SCAN single point with band energies, 3 runs (10 atoms, 4×4×4 k-mesh): from 15 s (bands at 1 k-point) to 49 s (bands at 96 k-points) on 4 vCPUs (Intel Xeon), summing to 88 s.", "r²SCAN single point with band energies, 3 runs (10 atoms, 4×4×4 k-mesh): from 17 s (bands at 204 k-points) to 40 s (bands at 320 k-points) on 16 vCPUs (Intel Xeon), summing to 83 s.", "BoltzTraP2, band interpolation and Boltzmann transport (10 atoms, 2 bands, 276 irreducible k-points): 4 s on 4 vCPUs (AMD EPYC).", "Together these used 28 vCPU-minutes."]}}